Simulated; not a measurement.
{"material": "amorphous Si₄₉Na₃₁Ge₁₄Al₆ oxide", "family": "silicate glasses and oxynitrides", "design": {"base": "Si", "second": "Al", "second_percent": 6, "third": "Ge", "third_percent": 14, "fourth": "Na", "fourth_percent": 31, "nitrogen": 0}, "nominal_atomic_percent": {"Al": 2.4, "Ge": 5.59, "Na": 12.38, "O": 60.08, "Si": 19.56}, "method": "One cell of this glass, which learned potentials quenched from the melt and DFT then relaxed. One cell's values scatter about the glass's. Springs kept the hot anions from pairing. So fast a quench leaves more disorder than a real glass has, and the composition may really crystallise or unmix. VASP then calculated the cells in r²SCAN+rVV10 at one k-point, without spin. A cell counts as relaxed if no force is over 0.15 eV/Å. A learned potential proposes how the ions follow a strain or a field, and directions in which it slides are pinned. That can leave one cell's modulus a fifth too high. The moduli are Voigt's averages, an upper bound. Neighbours are counted within 1.32 times the cation's usual distance to its three nearest anions, and their means are over the cations. The mean bond length averages each kind of bond's median. The formation energy is from the elements' crystals and molecules, whose runs had their own cutoff and k-meshes, with no correction. The electrons' responses are plain r²SCAN's. The spectrum is of independent electrons on a finer mesh, with the empty bands raised by HSE06's shift. Tauc's line is fitted where α is 30,000 to 200,000 per cm, and no gap is given where it ends well below the cells' lowest transitions. The index is at 633 nm, from ε∞ in a finite field, with that spectrum's dispersion.", "check_against_measurements": {"summary": "Against measurements on dense films and bulk glasses of oxides and oxynitrides, this method's mean error, and its root-mean-square error in a change, were: density 1% low and 5% (45 cases); Young's modulus 18% low and 21% (29 cases); index 1% high and 3% (34 cases); dielectric constant κ 3% low and 37% (76 cases); Tauc gap 13% low and 23% (31 cases, and 1 with no value). Over amorphous materials of all sorts, they were 1% high and 2% for 50 bond lengths, and 1% high and 13% for 53 coordination numbers. No formation energy or thermal conductivity was compared.", "properties": {"density": {"bar": "met", "least_change_taken_as_resolved": "12%"}, "Young's modulus": {"bar": "missed, with an error in a change of 21% (23% among films), against a bar of 11% and 64% for predicting no change", "least_change_taken_as_resolved": "26%"}, "refractive index": {"bar": "missed, with an error in a change of 4.1% among films, against a bar of 3.5% and 19% for predicting no change", "least_change_taken_as_resolved": "7%"}, "dielectric constant κ": {"bar": "missed, with an error in a change of 37% (45% among films), against a bar of 15% and 90% for predicting no change", "least_change_taken_as_resolved": "57%"}, "Tauc gap": {"bar": "missed, with an error in a change of 23%, against a bar of 9% and 39% for predicting no change", "least_change_taken_as_resolved": "26%"}, "mean bond length": {"bar": "missed, with an error in a change of 2.7% among films, against a bar of 2% and 22% for predicting no change", "least_change_taken_as_resolved": "4%"}, "mean coordination number": {"bar": "missed, with an error in a change of 13% (15% among films), against a bar of 10% and 69% for predicting no change", "least_change_taken_as_resolved": "17%"}}}, "atoms_in_the_cell": {"Al": 3, "Ge": 5, "Na": 13, "O": 61, "Si": 20}, "density_g_per_cm3": 2.727, "youngs_modulus_gpa": 65.002, "mean_coordination": 4.366, "mean_bond_length_angstrom": 1.951, "formation_energy_ev_per_atom": -2.676, "static_dielectric_constant": 5.891, "refractive_index": 1.54, "tauc_gap_ev": 5.095, "bulk_modulus_gpa": 43.037, "shear_modulus_gpa": 26.037, "electronic_dielectric_constant": 2.338, "hse06_gap_between_levels_at_gamma_ev": 4.918, "failures": [], "structure_from_the_learned_potential": {"cubic_cell_side_angstrom": 11.195, "positions_angstrom": {"Al": [[3.251, 1.236, 6.048], [6.078, 3.127, 9.673], [6.727, 5.738, 5.057]], "Ge": [[2.596, 4.174, 7.492], [5.093, 8.315, 11.003], [11.027, 2.417, 8.042], [0.838, 4.581, 2.88], [9.833, 8.722, 6.992]], "Na": [[7.593, 2.957, 6.314], [10.919, 9.86, 2.153], [2.738, 3.911, 0.038], [3.885, 10.211, 8.889], [4.221, 7.222, 2.913], [1.487, 1.312, 1.891], [6.34, 9.695, 5.844], [0.339, 2.163, 4.799], [0.255, 7.028, 4.223], [10.755, 11.145, 10.491], [6.675, 5.711, 0.073], [9.04, 0.31, 5.743], [10.473, 4.865, 6.294]], "O": [[9.608, 6.945, 7.279], [5.645, 11.05, 3.434], [1.6, 0.546, 6.08], [10.59, 10.388, 7.086], [6.241, 10.403, 8.207], [8.281, 0.155, 3.457], [5.37, 7.224, 1.052], [6.952, 0.813, 6.259], [5.089, 6.534, 4.955], [6.883, 4.181, 4.299], [7.48, 6.547, 8.925], [8.602, 9.124, 8.312], [1.804, 7.203, 8.479], [5.916, 1.884, 8.498], [8.726, 9.055, 5.67], [3.248, 10.415, 2.599], [7.168, 8.988, 3.7], [1.857, 9.752, 7.831], [1.564, 10.658, 0.562], [6.3, 2.73, 2.238], [4.174, 1.416, 1.754], [3.023, 4.955, 9.045], [0.746, 4.419, 4.579], [0.88, 3.849, 7.773], [4.025, 7.559, 9.751], [8.859, 6.841, 0.925], [0.735, 0.927, 8.492], [2.175, 6.203, 11.03], [0.409, 8.123, 6.363], [9.941, 7.256, 9.851], [9.699, 9.417, 0.284], [3.313, 2.734, 6.951], [8.031, 6.73, 4.546], [4.962, 3.209, 11.102], [10.766, 0.918, 3.01], [1.412, 3.456, 1.76], [8.771, 2.677, 3.198], [4.136, 9.819, 0.069], [6.554, 8.793, 10.141], [1.79, 6.139, 2.505], [7.73, 3.394, 10.218], [7.006, 5.172, 6.702], [5.703, 4.687, 8.999], [7.138, 10.264, 1.359], [10.236, 2.554, 9.613], [9.446, 4.862, 8.778], [3.564, 1.25, 4.331], [0.154, 7.492, 0.853], [6.345, 1.153, 0.155], [10.029, 2.354, 6.652], [8.893, 1.041, 1.05], [9.829, 4.484, 0.171], [9.888, 8.367, 3.423], [2.569, 8.289, 1.451], [7.857, 4.771, 1.896], [8.056, 10.99, 10.044], [10.401, 5.317, 2.589], [3.128, 7.971, 6.285], [4.406, 0.273, 6.936], [3.072, 5.414, 6.349], [5.162, 6.793, 7.505]], "Si": [[9.257, 3.793, 10.021], [7.454, 3.598, 2.94], [2.812, 6.505, 9.555], [5.422, 2.155, 1.028], [9.305, 5.365, 1.435], [9.102, 6.464, 8.741], [0.892, 10.989, 7.31], [1.779, 8.222, 7.209], [4.121, 6.644, 6.258], [1.632, 7.011, 1.145], [5.919, 0.678, 7.445], [8.56, 8.213, 4.229], [4.176, 0.461, 3.098], [9.267, 1.214, 2.656], [9.902, 7.88, 0.176], [7.409, 9.772, 9.163], [7.666, 0.226, 0.344], [6.338, 5.77, 8.037], [2.821, 9.877, 1.09], [7.054, 10.408, 2.959]]}}, "structure_relaxed_by_dft": {"cubic_cell_side_angstrom": 11.157, "positions_angstrom": {"Al": [[3.232, 1.231, 6.027], [6.05, 3.125, 9.627], [6.722, 5.711, 5.041]], "Ge": [[2.583, 4.17, 7.466], [5.08, 8.284, 10.979], [10.986, 2.42, 8.014], [0.834, 4.568, 2.885], [9.812, 8.691, 6.963]], "Na": [[7.565, 2.94, 6.299], [10.92, 9.828, 2.143], [2.735, 3.902, 0.048], [3.889, 10.172, 8.881], [4.188, 7.149, 2.908], [1.48, 1.301, 1.865], [6.337, 9.611, 5.854], [0.355, 2.14, 4.776], [0.252, 7.005, 4.219], [10.719, 11.136, 10.444], [6.639, 5.656, 0.054], [9.019, 0.311, 5.735], [10.387, 4.83, 6.256]], "O": [[9.589, 6.909, 7.247], [5.607, 11.005, 3.406], [1.584, 0.541, 6.046], [10.551, 10.363, 7.091], [6.213, 10.36, 8.171], [8.242, 0.156, 3.438], [5.357, 7.174, 1.054], [6.926, 0.797, 6.213], [5.099, 6.521, 4.934], [6.86, 4.145, 4.302], [7.471, 6.527, 8.918], [8.565, 9.066, 8.271], [1.784, 7.168, 8.436], [5.901, 1.884, 8.453], [8.706, 9.028, 5.636], [3.191, 10.401, 2.596], [7.135, 8.945, 3.688], [1.86, 9.724, 7.822], [1.547, 10.618, 0.525], [6.284, 2.69, 2.236], [4.14, 1.419, 1.733], [3.016, 4.937, 9.025], [0.747, 4.396, 4.586], [0.861, 3.865, 7.744], [3.987, 7.554, 9.727], [8.812, 6.824, 0.909], [0.757, 0.944, 8.471], [2.139, 6.179, 11.0], [0.412, 8.115, 6.321], [9.937, 7.244, 9.82], [9.646, 9.412, 0.281], [3.29, 2.718, 6.94], [8.03, 6.69, 4.523], [4.948, 3.21, 11.061], [10.744, 0.89, 2.999], [1.403, 3.444, 1.757], [8.764, 2.671, 3.181], [4.142, 9.805, 0.089], [6.538, 8.757, 10.111], [1.787, 6.13, 2.518], [7.689, 3.395, 10.203], [7.002, 5.164, 6.689], [5.673, 4.686, 8.968], [7.112, 10.21, 1.343], [10.186, 2.523, 9.59], [9.427, 4.838, 8.763], [3.547, 1.273, 4.315], [0.145, 7.499, 0.876], [6.318, 1.131, 0.144], [9.985, 2.345, 6.621], [8.863, 1.04, 1.038], [9.8, 4.458, 0.196], [9.86, 8.342, 3.379], [2.577, 8.264, 1.443], [7.813, 4.761, 1.901], [8.037, 10.962, 9.982], [10.361, 5.319, 2.598], [3.129, 7.962, 6.255], [4.378, 0.261, 6.91], [3.09, 5.405, 6.33], [5.167, 6.813, 7.486]], "Si": [[9.224, 3.772, 10.005], [7.43, 3.573, 2.936], [2.785, 6.484, 9.529], [5.403, 2.14, 1.014], [9.264, 5.357, 1.444], [9.093, 6.443, 8.716], [0.896, 10.96, 7.296], [1.779, 8.203, 7.178], [4.13, 6.643, 6.235], [1.619, 6.996, 1.154], [5.893, 0.667, 7.405], [8.538, 8.18, 4.2], [4.144, 0.47, 3.085], [9.246, 1.201, 2.642], [9.861, 7.872, 0.181], [7.384, 9.731, 9.123], [7.647, 0.209, 0.329], [6.326, 5.769, 8.018], [2.807, 9.852, 1.079], [7.019, 10.363, 2.943]]}}, "run_times": ["melt and quench on the learned potential PET-MAD-S 1.6 (with VASP's single points, to correct its pressure), 6 runs (98 to 102 atoms): 3,719 to 7,764 s each on 4 vCPUs (AMD EPYC, Intel Xeon).", "r²SCAN+rVV10 relaxation in VASP, 6 runs (98 to 102 atoms): 538 to 2,276 s each on 16 vCPUs (AMD EPYC, Intel Xeon).", "r²SCAN response to a field in VASP, 4 runs (98 to 102 atoms): 989 to 1,624 s each on 16 vCPUs (AMD EPYC, Intel Xeon).", "r²SCAN+rVV10 force constants in VASP, 4 runs (98 to 102 atoms): 736 to 1,202 s each on 16 vCPUs (AMD EPYC, Intel Xeon).", "r²SCAN+rVV10 elastic constants in VASP, 6 runs (98 to 102 atoms): 1,299 to 2,147 s each on 16 vCPUs (AMD EPYC, Intel Xeon).", "HSE06 levels in VASP, 4 runs (98 to 102 atoms): 195 to 409 s each on 16 vCPUs (AMD EPYC).", "r²SCAN optical spectrum in VASP, 4 runs (98 to 102 atoms): 697 to 1,074 s each on 16 vCPUs (AMD EPYC, Intel Xeon).", "r²SCAN response to a field in VASP (again, by damped steps, as the Born charges had missed their sum rule) (101 atoms): 2,657 s on 16 vCPUs (AMD EPYC)."]}